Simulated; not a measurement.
{"formula": "BiCd2O2(AsO4)", "space_group": "Cmc2_1", "property": "Seebeck coefficient against doping and temperature", "of": {"carriers": "holes"}, "method": {"name": "Boltzmann equation at a constant relaxation time, on r²SCAN's bands with spin–orbit coupling", "program": "The DFT code and BoltzTraP2 26.3.1", "known_error": "In our only tests with gaps over 1 eV in r²SCAN, on three oxides and TiCoSb, whose gaps reach 2.2 eV, it fell short of all 14 measured coefficients, typically by a third."}, "notes": ["BoltzTraP2 interpolated the bands from 146 k-points that symmetry leaves distinct, and misses further points near the edges by about 1 meV.", "Each mass is that of one parabolic band with as many holes and the same conductivity or Seebeck coefficient.", "While one sign of carrier conducts, the coefficient depends on how the relaxation time changes with energy, and not on its length. The second set of values has scattering in proportion to the density of states, which in doped crystals missed measurements by more, nearly always falling short, and sometimes had the wrong sign.", "Doping only moves the Fermi level in the static crystal's bands, which is crude at 10²¹ per cm³. Phonon drag and polarons are left out, and whether the crystal can be so doped or so heated isn't calculated."], "caution": "Some of these results are doubtful; see the notes after them.", "structure": {"cell": {"a": 8.658, "b": 11.981, "c": 5.462}, "sites": [["Bi", "4a", 0, 0.0943, 0], ["Cd", "8b", 0.1961, 0.3961, 0.0049], ["As", "4a", 0, 0.3172, 0.5444], ["O", "4a", 0, 0.3212, 0.2327], ["O", "4a", 0, 0.444, 0.6856], ["O", "8b", 0.1544, 0.0021, 0.2596], ["O", "8b", 0.1609, 0.2537, 0.6526]], "relaxed_in": "r²SCAN", "starting_structure": "a calculated one from the Materials Project"}, "values": {"net_doping_per_cm3": [1e+18, 1e+19, 1e+20, 1e+21], "seebeck_coefficient_microvolt_per_K": {"300 K": [772, 574, 377, 191], "600 K": [830, 632, 433, 233], "900 K": [847, 649, 450, 248]}, "seebeck_coefficient_with_scattering_by_density_of_states_microvolt_per_K": {"300 K": [754, 556, 363, 207], "600 K": [853, 655, 456, 259], "900 K": [862, 664, 465, 262]}, "seebeck_coefficient_by_axis_microvolt_per_K": {"a": {"300 K": [688, 490, 292, 100], "600 K": [757, 560, 362, 170], "900 K": [879, 682, 485, 309]}, "b": {"300 K": [695, 496, 297, 89], "600 K": [728, 530, 330, 123], "900 K": [750, 552, 353, 148]}, "c": {"300 K": [810, 611, 414, 222], "600 K": [848, 650, 451, 247], "900 K": [856, 657, 458, 255]}}, "conductivity_over_relaxation_time_1e18_per_ohm_m_s": {"300 K": [0.005, 0.05, 0.5, 4.8], "600 K": [0.0051, 0.051, 0.51, 5.2], "900 K": [0.0051, 0.051, 0.51, 5.1]}, "conductivity_over_relaxation_time_by_axis_1e18_per_ohm_m_s": {"a": {"300 K": [0.00056, 0.0056, 0.053, 0.36], "600 K": [0.00029, 0.0029, 0.028, 0.23], "900 K": [0.00025, 0.0025, 0.025, 0.23]}, "b": {"300 K": [0.0043, 0.043, 0.42, 3.0], "600 K": [0.0021, 0.021, 0.2, 1.6], "900 K": [0.0013, 0.013, 0.13, 1.0]}, "c": {"300 K": [0.01, 0.1, 1.0, 11], "600 K": [0.013, 0.13, 1.3, 14], "900 K": [0.014, 0.14, 1.4, 14]}}, "fermi_level_below_the_valence_band_top_eV": {"300 K": [-0.17, -0.11, -0.05, 0.02], "600 K": [-0.38, -0.27, -0.15, -0.01], "900 K": [-0.61, -0.43, -0.25, -0.06]}, "conductivity_mass_in_electron_masses": {"300 K": [5.6, 5.6, 5.7, 5.8], "600 K": [5.5, 5.5, 5.5, 5.5], "900 K": [5.5, 5.5, 5.5, 5.5]}, "seebeck_mass_in_electron_masses": {"300 K": [8.6, 8.7, 8.7, 8.9], "600 K": [6.8, 6.8, 6.7, 6.4], "900 K": [5.2, 5.2, 5.1, 4.8]}, "highest_power_factor_over_relaxation_time_1e10_W_per_m_K2_s": {"300 K": 18, "600 K": 28, "900 K": 32}, "doping_at_that_power_factor_per_cm3": {"300 K": 1e+21, "600 K": 1e+21, "900 K": 1e+21}, "seebeck_coefficient_at_that_power_factor_microvolt_per_K": {"300 K": 191, "600 K": 233, "900 K": 248}, "gap_of_these_bands_eV": 2.86}, "ground_state": {"method": "r²SCAN", "program": "dft", "energy_above_hull_meV_per_atom": 0, "magnetic_order": "none"}, "notes_on_the_results": {"notes": ["The holes are so heavy that they may hop rather than move in bands, which the calculation assumes.", "The bands have a gap of 2.86 eV, against a gap of 2.83 eV without spin–orbit coupling.", "Within 0.3 eV of their top, the valence bands have maxima at the zone-boundary point k = (0.5, 0.5, 0) (2 valleys), at a point near k = (0, 0.43, 0) (one valley, in one spin–orbit branch, 0.05 eV lower), at the zone-boundary point k = (0, 1, 0) (one valley, in one spin–orbit branch, 0.05 eV lower) and at Γ (one valley, 0.29 eV lower). Here k is in the reciprocal axes of the conventional cell. Valleys with a barrier of under 15 meV between them count as one. Where the coupling parts the spins, a valley that is named for a point may lie beside it.", "The values without an axis are for grains of all orientations side by side. It can conduct under 5% as well along a as it does at best, so the coefficient there is of little use.", "The highest power factor is sought among the dopings of 10¹⁷ to 10²¹ per cm³ that give the coefficient the carriers' own sign, and leave the Fermi level within 0.5 eV of the gap. At 300, 600 and 900 K it is still rising at one of those limits.", "The remaining notes are on the crystal's structure and ground state.", "Without spin–orbit coupling, a wide gap in r²SCAN of an oxide of Bi is typically within about 10% of the measured edge of absorption."]}, "run_times": {"this_property": ["r²SCAN+SOC single point with band energies, 3 runs (20 atoms, 45 k-points): from 24 s (bands at 36 k-points) to 52 s (bands at 106 k-points) on 16 vCPUs (AMD EPYC), summing to 1.7 min.", "BoltzTraP2, band interpolation and Boltzmann transport (20 atoms, 26 bands, 146 irreducible k-points): 9 s on 4 vCPUs (Intel Xeon).", "BoltzTraP2, band interpolation and search for valleys (20 atoms, 26 bands, 146 irreducible k-points): 2 s on 4 vCPUs (Intel Xeon).", "Together these used 28 vCPU-minutes."]}}